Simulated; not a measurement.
{"formula": "CuFeIrS4", "space_group": "Imma", "property": "electric field gradients and quadrupole couplings", "method": {"name": "r²SCAN", "program": "dft", "known_error": "These runs use the DFT code's usual PAW data, as the ground state did."}, "notes": ["The gradients are for atoms at rest. Vzz is the tensor's principal value of largest size. A coupling is the size of eQVzz/h, for the isotope's tabulated quadrupole moment Q (Stone, IAEA, INDC(NDS)-0833, 2021). A site's number counts its element's sites in the structure's order.", "Spin–orbit coupling is left out, which can move the gradients at and beside Ir. In our tests it moved some heavy elements' by next to nothing, and Bi's in Bi₂Se₃ by over half.", "The gradients are those of the magnetic state, whose order, uneven filling of the orbitals or slight distortion can give a site a gradient or an asymmetry that the structure's symmetry forbids. Where it makes a site's atoms differ, the largest is given. An NQR line leaves out the hyperfine field of that order, which would split it.", "The remaining notes are on the crystal's structure and ground state.", "Without a U, r²SCAN can turn an insulating sulfide or selenide with moments into a metal, as r²SCAN did GaV₄S₈ in our tests, though most such metals had no gap in HSE06 either.", "r²SCAN can give a metal moments that are too large, or that the real one lacks, and can choose the wrong order."], "caution": "Some of these results are doubtful; see the notes after them.", "values": {"sites": {"Cu": {"Vzz_1e21_V_per_m2": -1.06, "asymmetry": 0.37, "isotope": "63Cu", "quadrupole_coupling_size_MHz": 5.65, "highest_NQR_line_MHz": 2.89}, "Fe": {"Vzz_1e21_V_per_m2": -10.5, "asymmetry": 0.82}, "Ir": {"Vzz_1e21_V_per_m2": -10.5, "asymmetry": 0.17, "Vzz_axis": "at 43° to its shortest bond (to S)", "isotope": "191Ir", "quadrupole_coupling_size_MHz": 208, "highest_NQR_line_MHz": 104}, "S1": {"Vzz_1e21_V_per_m2": -1.51, "asymmetry": 0.48, "isotope": "33S", "quadrupole_coupling_size_MHz": 2.53, "highest_NQR_line_MHz": 1.31}, "S2": {"Vzz_1e21_V_per_m2": 1.55, "asymmetry": 0.69, "isotope": "33S", "quadrupole_coupling_size_MHz": 2.6, "highest_NQR_line_MHz": 1.4}}}, "structure": {"cell": {"a": 6.739, "b": 7.034, "c": 9.733}, "sites": [["Cu", "4e", 0, 0.25, 0.6297], ["Fe", "4c", 0.25, 0.25, 0.25], ["Ir", "4a", 0, 0, 0], ["S", "8h", 0, 0.0207, 0.2422], ["S", "8i", 0.2331, 0.25, 0.0114]], "relaxed_in": "r²SCAN", "starting_structure": "a calculated one, made by putting other elements into a structure from the Materials Project or the Crystallography Open Database and relaxing it with the learned potential PET-OMat"}, "ground_state": {"method": "r²SCAN", "program": "dft", "energy_above_hull_meV_per_atom": 57, "magnetic_order": "antiferromagnetic"}, "notes_on_the_results": {"notes": ["By Löwdin's projections in the DFT code, Ir's d orbitals hold 7.82 electrons, and dxy + dx²−y² − (dxz + dyz)/2 − dz² is −0.04, with z along the axis of Vzz. These counts move charge from anions to cations, so they compare only between sites with like neighbours, and to about 0.03 electron. A positive imbalance makes Vzz more positive, but uneven p orbitals, which aren't counted, often outweigh it.", "The gradient at Ir is less sure than the known error says.", "At Cu, Fe, S1 and S2, a coarser mesh of k-points may change the gradient by up to a quarter, or by 0.04 × 10²¹ V/m² where it is small.", "Where the asymmetry is near 1, Vzz's sign and axis say little."]}, "run_times": {"this_property": ["r²SCAN single point with electric field gradients (28 atoms, 240 k-points, spin-polarised): 2.0 min on 16 vCPUs (Intel Xeon).", "r²SCAN single point with electric field gradients on a coarser k-mesh as a check (28 atoms, 120 k-points, spin-polarised): 2.3 min on 16 vCPUs (Intel Xeon).", "r²SCAN single point (28 atoms, 192 k-points, spin-polarised): 97 s on 16 vCPUs (AMD EPYC).", "Together these used 95 vCPU-minutes."]}}